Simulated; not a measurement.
{"formula": "ZrNb5", "space_group": "Cmmm", "property": "plasma frequency and Fermi velocity", "method": {"name": "r²SCAN", "program": "The DFT code and BoltzTraP2 26.3.1", "known_error": "In our tests on 28 metals, its plasma frequencies missed the measured ones by 13% in the median and were mostly too high, most of all in the magnets Fe and FeSn, at 1.7 and 2.6 times the measured."}, "notes": ["BoltzTraP2 interpolated the bands from 14952 irreducible k-points. The sums over the Fermi surface are at 300 K, without spin–orbit coupling. The plasma frequency is Drude's, unscreened. All electrons are taken to have one mean free path λ, which isn't calculated. Correlations that make electrons heavier are left out."], "structure": {"cell": {"a": 4.813, "b": 13.999, "c": 3.347}, "sites": [["Zr", "2a", 0, 0, 0], ["Nb", "2c", 0.5, 0, 0.5], ["Nb", "4i", 0, 0.3347, 0], ["Nb", "4j", 0, 0.1772, 0.5]], "relaxed_in": "r²SCAN", "starting_structure": "a calculated one from the Alexandria database"}, "values": {"plasma_frequency_eV": 6.54, "rms_fermi_velocity_1e5_m_per_s": 4.5, "resistivity_times_mean_free_path_1e-16_ohm_m2": 5.66, "lowest_plasma_frequency_eV": 6.14, "highest_plasma_frequency_eV": 7.18, "resistivity_times_mean_free_path_along_best_axis_1e-16_ohm_m2": 4.61, "resistivity_times_mean_free_path_along_worst_axis_1e-16_ohm_m2": 6.54}, "ground_state": {"method": "r²SCAN", "program": "dft", "energy_above_hull_meV_per_atom": 59, "magnetic_order": "none"}, "notes_on_the_results": {"notes": ["The plasma frequency is 7.18 eV along c, 6.27 along b and 6.14 along a, with a root mean square of 6.54. On their own k-mesh, these sums have 1.52 states per eV and atom at the Fermi level.", "The resistivity times λ is 4.61 × 10⁻¹⁶ Ω m² along c, 6.22 along a and 6.54 along b, with a harmonic mean of 5.66."]}, "run_times": {"this_property": ["r²SCAN single point with band energies (6 atoms, 384 k-points, bands at 126 k-points): 14 s on 4 vCPUs (Intel Xeon).", "r²SCAN single point with band energies, 20 runs (6 atoms, 384 k-points): from 5 s (bands at 312 k-points) to 16 s (bands at 1,869 k-points) on 16 vCPUs, summing to 4.0 min.", "BoltzTraP2, band interpolation and Boltzmann transport, 4 runs (6 atoms, 8 bands): from 5 s (126 irreducible k-points) to 18 s (2,106 irreducible k-points) on 4 vCPUs (AMD EPYC), summing to 35 s.", "BoltzTraP2, band interpolation and Boltzmann transport, 2 runs (6 atoms, 8 bands): 1.9 min (5,628 irreducible k-points) and 13 min (14,952 irreducible k-points) on 32 vCPUs.", "Together these used 9.0 vCPU-hours."]}}